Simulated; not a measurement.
{"formula": "CsC2N7O6", "space_group": "P-1", "property": "band gap", "method": {"name": "HSE06, without phonons or spin–orbit coupling, but for the values that name the coupling", "program": "dft", "known_error": "In our tests on 150 semiconductors to which it gave 1 to 4 eV, HSE06 missed the measured gap by 0.3 eV on average, and was up to about 1 eV too narrow in ionic ones."}, "notes": ["Coordinates of k are in the reciprocal axes of the conventional cell."], "structure": {"cell": {"a": 6.04, "b": 7.849, "c": 10.231, "alpha": 83.8, "beta": 78.85, "gamma": 87.55}, "sites": [["Cs", "2i", 0.2356, 0.2025, 0.3323], ["C", "2i", 0.3365, 0.2812, 0.774], ["C", "2i", 0.4927, 0.7029, 0.3491], ["N", "2i", 0.1647, 0.1439, 0.7651], ["N", "2i", 0.2064, 0.4481, 0.8098], ["N", "2i", 0.2283, 0.6233, 0.5056], ["N", "2i", 0.2859, 0.7788, 0.5233], ["N", "2i", 0.3551, 0.5721, 0.3952], ["N", "2i", 0.4368, 0.2165, 0.9021], ["N", "2i", 0.4533, 0.833, 0.4252], ["O", "2i", -0.0026, 0.5522, 0.1724], ["O", "2i", 0.0633, 0.1729, 0.674], ["O", "2i", 0.1475, 0.021, 0.8487], ["O", "2i", 0.3249, 0.5648, 0.8194], ["O", "2i", 0.3347, 0.2611, 0.0073], ["O", "2i", 0.396, 0.874, 0.1164]], "relaxed_in": "r²SCAN", "starting_structure": "a measured one from the Crystallography Open Database"}, "values": {"band_gap_eV": 3.87, "gap_type": "direct", "valence_top_at": "zone-boundary point k = (0, 0, 0.5)", "conduction_bottom_at": "zone-boundary point k = (0, 0, 0.5)", "least_direct_gap_eV": 3.87, "band_gap_with_spin_orbit_eV": 3.87}, "ground_state": {"method": "r²SCAN", "program": "dft", "energy_above_hull_meV_per_atom": 728, "band_gap_eV": 2.6, "magnetic_order": "none"}, "notes_on_the_results": {"notes": ["The conduction bands are as low at Γ, to within 0.01 eV.", "Spin–orbit coupling doesn't change the gap in r²SCAN on this structure, and so is taken not to change HSE06's."]}, "run_times": {"this_property": ["HSE06 single point with band energies (32 atoms, 24 k-points, bands at 5 k-points): 33 s on 32 vCPUs (AMD EPYC).", "r²SCAN+SOC single point with band energies (32 atoms, 24 k-points, with a search for the band edges over many further k-points): 24 s on 16 vCPUs (AMD EPYC).", "Together these used 24 vCPU-minutes.", "Of these, the runs added for a study of the band edges with spin–orbit coupling (methods run: r²SCAN+SOC) used 6.4 vCPU-minutes.", "A calculation may also rest on runs that weren't added for it."]}}